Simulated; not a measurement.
{"formula": "C28H40NiO2P2", "space_group": "P-1", "property": "refractive index and optical absorption", "method": {"name": "r²SCAN+rVV10 by independent particles, moved to HSE06's gap, without excitons, local fields, phonons or spin–orbit coupling", "program": "dft"}, "notes": ["The onsets rest on HSE06's gap, which is too narrow in such crystals, and leave out excitons, which lower a real edge and so take back much of that error, or reverse it. In our two tests, that gap lay 0.3 and 0.4 eV above the measured edge of absorption.", "Coordinates of k are in the reciprocal axes of the conventional cell.", "The remaining notes are on the crystal's structure and ground state.", "In a crystal of molecules, the gap in r²SCAN+rVV10 was typically 35 to 45% narrower than by G₀W₀ in our tests."], "caution": "Some of these results are doubtful; see the notes after them.", "structure": {"cell": {"a": 8.273, "b": 9.81, "c": 10.021, "alpha": 62.69, "beta": 66.18, "gamma": 81.35}, "sites": [["Ni", "1a", 0, 0, 0], ["H", "2i", 0.0138, 0.2806, 0.3227], ["H", "2i", 0.0095, 0.9908, 0.6327], ["H", "2i", 0.0989, 0.5759, 1.0125], ["H", "2i", 0.0941, 0.6804, 0.4091], ["H", "2i", 0.1895, 0.6817, 0.7046], ["H", "2i", 0.1852, 0.8118, 0.5128], ["H", "2i", 0.2449, 0.3309, 0.0317], ["H", "2i", 0.2529, 0.0829, 0.6535], ["H", "2i", 0.2452, 0.4993, 0.5876], ["H", "2i", 0.2711, 0.1084, 0.2725], ["H", "2i", 0.2945, 0.3056, 0.7797], ["H", "2i", 0.3438, 1.0161, 0.5021], ["H", "2i", 0.3507, 0.9025, 0.6967], ["H", "2i", 0.3234, -0.0113, 0.1722], ["H", "2i", 0.3529, 0.4959, 0.0667], ["H", "2i", 0.3666, 0.1177, 0.8656], ["H", "2i", 0.4562, 0.319, 0.5022], ["H", "2i", 0.474, 0.1382, 0.1059], ["H", "2i", 0.4906, 0.2775, 0.8185], ["H", "2i", 0.5084, 0.3171, 0.2407], ["C", "2i", 0.0816, 0.686, 0.0162], ["C", "2i", 0.0924, 0.9043, 0.6885], ["C", "2i", 0.1132, 0.7715, 0.6439], ["C", "2i", 0.1265, 0.7129, 0.12], ["C", "2i", 0.1846, 0.6, 0.3741], ["C", "2i", 0.2127, 0.5993, 0.2273], ["C", "2i", 0.2507, 0.217, 0.0348], ["C", "2i", 0.2704, 0.9814, 0.6318], ["C", "2i", 0.2699, 0.4983, 0.4732], ["C", "2i", 0.3281, 0.4949, 0.1819], ["C", "2i", 0.3335, 0.1063, 0.1544], ["C", "2i", 0.3573, 0.2309, 0.8639], ["C", "2i", 0.3871, 0.3963, 0.426], ["C", "2i", 0.4158, 0.3948, 0.2798], ["P", "2i", 0.0222, 0.1566, 0.0916], ["O", "2i", 0.0967, 0.8425, 0.1331]], "relaxed_in": "r²SCAN+rVV10", "starting_structure": "a measured one from the Crystallography Open Database"}, "values": {"refractive_index_at_long_wavelengths": 1.72, "electronic_permittivity": 2.96, "refractive_index_at_589_nm": 1.76, "refractive_index_at_589_nm_by_polarisation": {"at 46° from a": 1.6, "at 30° from b": 1.81, "at 17° from c": 1.86}, "birefringence_at_long_wavelengths": 0.233, "birefringence_at_589_nm": 0.265, "abbe_number": 25, "onset_of_direct_absorption_at_1_per_μm_eV": 3.85, "onset_above_band_gap_eV": 0.09, "onset_of_direct_absorption_at_10_per_μm_eV": 3.92, "direct_absorption_at_589_nm_per_μm": 0, "efficiency_of_an_ideal_solar_cell_0.5_μm_thick_by_direct_absorption_percent": 0.2}, "ground_state": {"method": "r²SCAN+rVV10", "program": "dft", "energy_above_hull_meV_per_atom": 136, "magnetic_order": "none"}, "notes_on_the_results": {"notes": ["The shift to HSE06's gap, of 1.43 eV, is probably set by d or f levels. It would then be false for the other transitions, and this spectrum far from the real one.", "Every transition is moved up by 1.43 eV, which makes the least direct gap 3.77 eV, as in HSE06. That is also its band gap, to within 0.02 eV.", "The transition across r²SCAN+rVV10's least direct gap, at the zone-boundary point k = (0.5, 0, 0), is forbidden or nearly so: its Kane energy 2|p|²/m is under 0.01 eV. The first transition at that point whose mean Kane energy is 1 eV or more lies 1.36 eV higher.", "Some polarisation reaches 1 per μm at 3.77 eV, and each has done so by 4.76 eV. But they don't all reach it at once until 5.28 eV.", "Up to 11 eV, the mean ε₂, smoothed by 0.1 eV, has peaks of 0.55 at 3.9 eV, 4.9 at 5.1 eV, 2.7 at 6.3 eV and 2.4 at 6.7 eV.", "If this gap lies between the filled and the empty d levels of Ni, HSE06 may overstate it, since in pyrite it sets such levels over 1 eV farther apart than GW does (Zhang and Jiang, 2021, Front. Chem. 9, 747972). The onsets would then be too high, and the index too low.", "The remaining notes are on the crystal's structure and ground state.", "Its volume ends 6% smaller than in the measured structure from which it began. The calculation leaves out thermal and zero-point expansion."], "on_the_method": {"known_error": "In our test on pyrite, in which so large a shift was set by d levels, this method put the edge of absorption over 1 eV too high."}}, "run_times": {"this_property": ["HSE06 single point with band energies (73 atoms, 18 k-points, bands at 6 k-points): 31 s on 32 vCPUs (Intel Xeon).", "r²SCAN+rVV10 single point with independent-particle optics (73 atoms, 36 k-points, 268 bands, k·p interpolation between the k-points): 37 s on 16 vCPUs (AMD EPYC).", "r²SCAN+rVV10 single point with independent-particle optics (73 atoms, 36 k-points, 1 k-point for the optics, 98 empty bands): 25 s on 16 vCPUs (AMD EPYC).", "Together these used 33 vCPU-minutes."]}}